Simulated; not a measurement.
{"formula": "BaYb6Si7O24", "space_group": "P2_1/m", "property": "effective masses", "method": {"name": "r²SCAN without spin–orbit coupling or phonons, as the bare bands' conductivity masses, averaged over each edge's carriers at 300 K", "program": "The DFT code and BoltzTraP2 26.3.1"}, "notes": ["A carrier's mass is the harmonic mean over directions.", "The distance to the next band is the least at one k-point, among the states within 0.1 eV of the edge.", "A density-of-states mass is that of one band with both spins which would hold as many carriers.", "Spin–orbit coupling on its heavy atoms can change the masses markedly.", "The moments are held in their order, which a real crystal may have lost at 300 K. Another order, even of nearly the same energy, can halve or double a heavy mass.", "Values are capped at 50 mₑ. A heavier mass is only rough, and the interpolation's noise can make it far too light.", "Coordinates of k are in the reciprocal axes of the conventional cell.", "The remaining notes are on the crystal's structure and ground state.", "r²SCAN binds trivalent Yb too weakly, by about 0.6 eV for each Yb atom beyond its usual error, and divalent YbCl₂ by 0.4, in our tests against measurement. It also puts Yb's filled 4f levels too high, which narrows the gap of a compound of divalent Yb or closes it.", "Beside the open 4f shell of trivalent Ce, Eu or Yb, the gap in r²SCAN usually opens at the 4f levels, and was 4 to 8 times too narrow in our tests on five oxides.", "With spin–orbit coupling a gap in r²SCAN is usually too narrow, so it needn't be nearer the real one than the gap without.", "r²SCAN can choose the wrong magnetic order, or give one to a crystal that really has none."], "caution": "Some of these results are doubtful; see the notes after them.", "structure": {"cell": {"a": 5.524, "b": 27.309, "c": 6.818, "beta": 107.06}, "sites": [["Ba", "2e", 0.2194, 0.25, 0.1024], ["Yb", "4f", 0.281, 0.0985, 0.4101], ["Yb", "4f", 0.3203, 0.5428, 0.8185], ["Yb", "4f", 0.3785, 0.6844, 0.2302], ["Si", "2e", 0.0414, 0.25, 0.5735], ["Si", "4f", 0.1775, 0.1126, 0.8871], ["Si", "4f", 0.2218, 0.5258, 0.2985], ["Si", "4f", 0.2519, 0.6675, 0.7022], ["O", "2e", 0.3349, 0.25, 0.7122], ["O", "2e", 0.8441, 0.25, 0.7092], ["O", "4f", -0.0047, 0.2023, 0.4211], ["O", "4f", 0.0057, 0.0646, 0.7964], ["O", "4f", 0.0077, 0.1596, 0.9001], ["O", "4f", 0.0839, 0.0255, 0.3244], ["O", "4f", 0.1212, 0.6154, 0.7234], ["O", "4f", 0.3484, 0.1236, 0.7316], ["O", "4f", 0.3598, 0.0958, 0.111], ["O", "4f", 0.3869, 0.6943, 0.9164], ["O", "4f", 0.3897, 0.5188, 0.1398], ["O", "4f", 0.3927, 0.5477, 0.5163], ["O", "4f", 0.4445, 0.6643, 0.5605]], "relaxed_in": "r²SCAN", "starting_structure": "a measured one from the Crystallography Open Database"}, "values": {"electron_mass_mₑ": "over 50", "electron_masses_by_direction_mₑ": {"along c": 40, "normal to the bc plane": "over 50", "along b": "over 50"}, "electron_density_of_states_mass_mₑ": 21, "effective_density_of_conduction_states_at_300_K_per_cm3": 2.3e+21, "conduction_bottom_at": "zone-boundary point k = (0, 0, 0.5)", "distance_to_the_next_conduction_band_of_its_spin_eV": 0.0, "distance_to_the_conduction_bottom_of_the_other_spin_eV": 0.03, "hole_mass_mₑ": 20, "hole_masses_by_direction_mₑ": {"along c": 6.8, "normal to the bc plane": "over 50", "along b": "over 50"}, "hole_density_of_states_mass_mₑ": 9.6, "effective_density_of_valence_states_at_300_K_per_cm3": 7.5e+20, "valence_top_at": "near k = (0.29, 0, 0.02)", "distance_to_the_next_valence_band_of_its_spin_eV": 0.0, "distance_to_the_valence_top_of_the_other_spin_eV": 0.08}, "ground_state": {"method": "r²SCAN", "program": "dft", "energy_above_hull_meV_per_atom": 0, "magnetic_order": "ferrimagnetic", "kind_of_order_is_decided_in_this_method": false}, "notes_on_the_results": {"notes": ["Electrons, whose edge lies at the zone-boundary point k = (0, 0, 0.5): 40.2 mₑ along c, 720 normal to the bc plane and 1000 along b, with a harmonic mean of 110. Their density-of-states mass, that of one band with both spins which would hold as many carriers as all their valleys do, is 20.6 mₑ. Two bands of one spin meet at the edge, to within 5 meV. The other spin's edge lies about 0.03 eV higher.", "Holes, whose edge lies at a point near k = (0.29, 0, 0.02): 6.76 mₑ along c, 200 normal to the bc plane and 2300 along b, with a harmonic mean of 19.6. Their density-of-states mass, that of one band with both spins which would hold as many carriers as all their valleys do, is 9.62 mₑ. Two bands of one spin meet at the edge, to within 5 meV. The other spin's edge lies about 0.08 eV lower.", "HSE06 puts the conduction bottom at Γ, so the electrons' masses may differ from these.", "HSE06 puts the valence top at zone-boundary point k = (0, 0, 0.5), so the holes' masses may differ from these.", "The gap of these bands, 0.87 eV, is well under HSE06's, 4.83, so their edges may be other states than the real ones, or have other shapes.", "The remaining notes are on the crystal's structure and ground state.", "The magnetic order is undecided, since the lowest states are too close to rank with confidence.", "The ground state's band edges weren't searched for again with spin–orbit coupling, so its gap with that may be too wide."], "on_the_method": {"known_error": "We have no test on magnets or on bands as narrow as its electrons' and holes', whose masses depend strongly on the functional, and whose real carriers often hop as small polarons."}}, "run_times": {"this_property": ["r²SCAN single point with band energies, 9 runs (76 atoms, 40 k-points, spin-polarised): from 1.7 min (bands at 29 k-points) to 16 min (bands at 108 k-points) on 16 vCPUs, summing to 41 min.", "BoltzTraP2, band interpolation and Boltzmann transport (76 atoms, 52 bands, 56 irreducible k-points): 7 s on 4 vCPUs (Intel Xeon).", "Together these used 11 vCPU-hours."]}}